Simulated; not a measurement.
{"series": "on β-Si₃N₄(0001) with 6.0 NH₂ and 6.0 NH per nm²: first SiH₂L₂ binds at N–H and loses L as HL; and in this step N₂H₄ replaces the grafted group's L with NHNH₂, releasing HL", "what_changes": "the ligand L", "about": "These values are gathered from the members' own records, and the series may have further members that aren't given here. A pair of members is compared in the methods that have both. The methods disagree on it if two put it in opposite orders, each by more than any stated margin, and it's otherwise too close to tell if one is within that margin. Signs are counted likewise. A percentage is null where the mean size is within the margin. Agreement between methods doesn't show that they're right.", "quantities": [{"quantity": "the barrier from the lowest earlier minimum on the surface to the saddle, in eV", "methods_and_checks": ["Plane-wave PAW DFT on slabs in VASP 6.6.1, with no zero-point terms. A learned potential proposed the structures, r²SCAN+rVV10 converged them, and any other method is a single point on those. This sort of step missed our check against measurements. Against 4 measured apparent activation energies, of silanes with silica's OH and of water with Al–CH₃, with zero-point terms added, r²SCAN+rVV10 was off by 0.27 eV on average (31% of their mean size), and too low in 2. On the same structures the error was 0.26 eV (30%) in HSE06-D3(BJ), 0.28 eV (33%) in rev-vdW-DF2, 0.48 eV (56%) in RPBE. Of 5 differences over 0.3 eV between those cases, r²SCAN+rVV10 had the right sign in 3, and was off by 0.45 eV (55%) on average. One reference was measured in supercritical CO₂, and one is our slope through two measured rates. No barrier of a metal precursor, or on a nitride, was checked. As a rough test of energies, one molecule's ligand exchanges in r²SCAN+rVV10 released this share of a whole cycle's measured heat, which includes the film's condensation: 72% for Al₂O₃. These checks, and any counts of repeated searches, are from calculations in our DFT code, another code. On our DFT code's structures for 81 cases, VASP's barriers and energies differed from that code's by a mean 0.016 eV in r²SCAN+rVV10 (1.4% of their mean size), by 0.009 eV or less in HSE06-D3(BJ) and RPBE (under 1%), and by 0.031 eV in rev-vdW-DF2 (3%). In the 38 quickest of 64 cases that were repeated whole, r²SCAN+rVV10's values differed by a median 0.013 eV (1%). But three of those searches ended with another path or site, and had values up to fourfold, or 1.5 eV, apart. RPBE has no dispersion term, so can put a state that dispersion binds, as it does a large adsorbed molecule, far too high. The methods' agreement is therefore also counted without it. A value “on a cluster” is a hybrid's on the slab, corrected to the named method on a cluster that is cut from it, and so isn't independent of that hybrid's."], "members": [{"member": "I", "r²SCAN+rVV10": 0.35, "CCSD(T) on a cluster": 0.51, "HSE06-D3(BJ)": 0.37, "rev-vdW-DF2": 0.39, "RPBE": 0.61, "ωB97M-V on a cluster": 0.45}, {"member": "NEt₂", "r²SCAN+rVV10": 1.48, "CCSD(T) on a cluster": 1.62, "HSE06-D3(BJ)": 1.48, "rev-vdW-DF2": 1.33, "RPBE": 1.35, "ωB97M-V on a cluster": 1.59}, {"member": "NHtBu", "r²SCAN+rVV10": 1.16, "CCSD(T) on a cluster": 1.34, "HSE06-D3(BJ)": 1.2, "rev-vdW-DF2": 1.08, "RPBE": 1.18, "ωB97M-V on a cluster": 1.33}], "agreement": {"margin": 0.03, "all methods but CCSD(T) on a cluster and RPBE and ωB97M-V on a cluster": {"on_each_member's_sign": {"agree": 3, "disagree": 0}, "on_each_pair's_order": {"agree": 3, "disagree": 0}}, "all methods": {"on_each_member's_sign": {"agree": 3, "disagree": 0}, "on_each_pair's_order": {"agree": 3, "disagree": 0}}, "HSE06-D3(BJ) against r²SCAN+rVV10": {"on_each_member's_sign": {"agree": 3, "disagree": 0}, "on_each_pair's_order": {"agree": 3, "disagree": 0}, "mean_difference": 0.02, "mean_absolute_difference_as_percent_of_the_mean_size": 2.0, "mean_absolute_difference_in_changes_between_members_as_percent_of_their_mean_size": 3.5}, "rev-vdW-DF2 against r²SCAN+rVV10": {"on_each_member's_sign": {"agree": 3, "disagree": 0}, "on_each_pair's_order": {"agree": 3, "disagree": 0}, "mean_difference": -0.0633, "mean_absolute_difference_as_percent_of_the_mean_size": 9.0, "mean_absolute_difference_in_changes_between_members_as_percent_of_their_mean_size": 16.8}, "CCSD(T) on a cluster against r²SCAN+rVV10": {"on_each_member's_sign": {"agree": 3, "disagree": 0}, "on_each_pair's_order": {"agree": 3, "disagree": 0}, "mean_difference": 0.16, "mean_absolute_difference_as_percent_of_the_mean_size": 16.1, "mean_absolute_difference_in_changes_between_members_as_percent_of_their_mean_size": 3.5}, "RPBE against r²SCAN+rVV10": {"on_each_member's_sign": {"agree": 3, "disagree": 0}, "on_each_pair's_order": {"agree": 3, "disagree": 0}, "mean_difference": 0.05, "mean_absolute_difference_as_percent_of_the_mean_size": 13.7, "mean_absolute_difference_in_changes_between_members_as_percent_of_their_mean_size": 34.5}, "ωB97M-V on a cluster against r²SCAN+rVV10": {"on_each_member's_sign": {"agree": 3, "disagree": 0}, "on_each_pair's_order": {"agree": 3, "disagree": 0}, "mean_difference": 0.127, "mean_absolute_difference_as_percent_of_the_mean_size": 12.7, "mean_absolute_difference_in_changes_between_members_as_percent_of_their_mean_size": 6.2}}}, {"quantity": "the largest rise on the whole way from the reactants to the products, any desorption included, in eV", "methods_and_checks": ["Plane-wave PAW DFT on slabs in VASP 6.6.1, with no zero-point terms. A learned potential proposed the structures, r²SCAN+rVV10 converged them, and any other method is a single point on those. This sort of step missed our check against measurements. Against 4 measured apparent activation energies, of silanes with silica's OH and of water with Al–CH₃, with zero-point terms added, r²SCAN+rVV10 was off by 0.27 eV on average (31% of their mean size), and too low in 2. On the same structures the error was 0.26 eV (30%) in HSE06-D3(BJ), 0.28 eV (33%) in rev-vdW-DF2, 0.48 eV (56%) in RPBE. Of 5 differences over 0.3 eV between those cases, r²SCAN+rVV10 had the right sign in 3, and was off by 0.45 eV (55%) on average. One reference was measured in supercritical CO₂, and one is our slope through two measured rates. No barrier of a metal precursor, or on a nitride, was checked. As a rough test of energies, one molecule's ligand exchanges in r²SCAN+rVV10 released this share of a whole cycle's measured heat, which includes the film's condensation: 72% for Al₂O₃. These checks, and any counts of repeated searches, are from calculations in our DFT code, another code. On our DFT code's structures for 81 cases, VASP's barriers and energies differed from that code's by a mean 0.016 eV in r²SCAN+rVV10 (1.4% of their mean size), by 0.009 eV or less in HSE06-D3(BJ) and RPBE (under 1%), and by 0.031 eV in rev-vdW-DF2 (3%). In the 38 quickest of 64 cases that were repeated whole, r²SCAN+rVV10's values differed by a median 0.013 eV (1%). But three of those searches ended with another path or site, and had values up to fourfold, or 1.5 eV, apart. RPBE has no dispersion term, so can put a state that dispersion binds, as it does a large adsorbed molecule, far too high. The methods' agreement is therefore also counted without it. A value “on a cluster” is a hybrid's on the slab, corrected to the named method on a cluster that is cut from it, and so isn't independent of that hybrid's."], "members": [{"member": "I", "r²SCAN+rVV10": 1.17, "HSE06-D3(BJ)": 1.32, "rev-vdW-DF2": 1.09, "RPBE": 0.63}, {"member": "NEt₂", "r²SCAN+rVV10": 1.48, "CCSD(T) on a cluster": 1.62, "HSE06-D3(BJ)": 1.48, "rev-vdW-DF2": 1.33, "RPBE": 1.5, "ωB97M-V on a cluster": 1.59}, {"member": "NHtBu", "r²SCAN+rVV10": 1.16, "CCSD(T) on a cluster": 1.34, "HSE06-D3(BJ)": 1.2, "rev-vdW-DF2": 1.08, "RPBE": 1.21, "ωB97M-V on a cluster": 1.33}], "agreement": {"margin": 0.03, "all methods but RPBE and CCSD(T) on a cluster and ωB97M-V on a cluster": {"on_each_member's_sign": {"agree": 3, "disagree": 0}, "on_each_pair's_order": {"agree": 2, "disagree": 0, "too_close_to_tell": 1}}, "all methods": {"on_each_member's_sign": {"agree": 3, "disagree": 0}, "on_each_pair's_order": {"agree": 2, "disagree": 1}}, "HSE06-D3(BJ) against r²SCAN+rVV10": {"on_each_member's_sign": {"agree": 3, "disagree": 0}, "on_each_pair's_order": {"agree": 2, "disagree": 0, "too_close_to_tell": 1}, "mean_difference": 0.0633, "mean_absolute_difference_as_percent_of_the_mean_size": 5.0, "mean_absolute_difference_in_changes_between_members_as_percent_of_their_mean_size": 46.9}, "rev-vdW-DF2 against r²SCAN+rVV10": {"on_each_member's_sign": {"agree": 3, "disagree": 0}, "on_each_pair's_order": {"agree": 2, "disagree": 0, "too_close_to_tell": 1}, "mean_difference": -0.103, "mean_absolute_difference_as_percent_of_the_mean_size": 8.1, "mean_absolute_difference_in_changes_between_members_as_percent_of_their_mean_size": 21.9}, "RPBE against r²SCAN+rVV10": {"on_each_member's_sign": {"agree": 3, "disagree": 0}, "on_each_pair's_order": {"agree": 2, "disagree": 0, "too_close_to_tell": 1}, "mean_difference": -0.157, "mean_absolute_difference_as_percent_of_the_mean_size": 16.0, "mean_absolute_difference_in_changes_between_members_as_percent_of_their_mean_size": 184.4}, "CCSD(T) on a cluster against r²SCAN+rVV10": {"on_each_member's_sign": {"agree": 2, "disagree": 0}, "on_each_pair's_order": {"agree": 1, "disagree": 0}, "mean_difference": 0.16, "mean_absolute_difference_as_percent_of_the_mean_size": 12.1, "mean_absolute_difference_in_changes_between_members_as_percent_of_their_mean_size": 12.5}, "ωB97M-V on a cluster against r²SCAN+rVV10": {"on_each_member's_sign": {"agree": 2, "disagree": 0}, "on_each_pair's_order": {"agree": 1, "disagree": 0}, "mean_difference": 0.14, "mean_absolute_difference_as_percent_of_the_mean_size": 10.6, "mean_absolute_difference_in_changes_between_members_as_percent_of_their_mean_size": 18.8}}}, {"quantity": "the saddle's energy from the gas, in eV", "methods_and_checks": ["Plane-wave PAW DFT on slabs in VASP 6.6.1, with no zero-point terms. A learned potential proposed the structures, r²SCAN+rVV10 converged them, and any other method is a single point on those. This sort of step missed our check against measurements. Against 4 measured apparent activation energies, of silanes with silica's OH and of water with Al–CH₃, with zero-point terms added, r²SCAN+rVV10 was off by 0.27 eV on average (31% of their mean size), and too low in 2. On the same structures the error was 0.26 eV (30%) in HSE06-D3(BJ), 0.28 eV (33%) in rev-vdW-DF2, 0.48 eV (56%) in RPBE. Of 5 differences over 0.3 eV between those cases, r²SCAN+rVV10 had the right sign in 3, and was off by 0.45 eV (55%) on average. One reference was measured in supercritical CO₂, and one is our slope through two measured rates. No barrier of a metal precursor, or on a nitride, was checked. As a rough test of energies, one molecule's ligand exchanges in r²SCAN+rVV10 released this share of a whole cycle's measured heat, which includes the film's condensation: 72% for Al₂O₃. These checks, and any counts of repeated searches, are from calculations in our DFT code, another code. On our DFT code's structures for 81 cases, VASP's barriers and energies differed from that code's by a mean 0.016 eV in r²SCAN+rVV10 (1.4% of their mean size), by 0.009 eV or less in HSE06-D3(BJ) and RPBE (under 1%), and by 0.031 eV in rev-vdW-DF2 (3%). In the 38 quickest of 64 cases that were repeated whole, r²SCAN+rVV10's values differed by a median 0.013 eV (1%). But three of those searches ended with another path or site, and had values up to fourfold, or 1.5 eV, apart. RPBE has no dispersion term, so can put a state that dispersion binds, as it does a large adsorbed molecule, far too high. The methods' agreement is therefore also counted without it. A value “on a cluster” is a hybrid's on the slab, corrected to the named method on a cluster that is cut from it, and so isn't independent of that hybrid's."], "members": [{"member": "I", "r²SCAN+rVV10": -0.13, "CCSD(T) on a cluster": 0.13, "HSE06-D3(BJ)": -0.05, "rev-vdW-DF2": -0.01, "RPBE": 0.63, "ωB97M-V on a cluster": 0.05}, {"member": "NEt₂", "r²SCAN+rVV10": 1.01, "CCSD(T) on a cluster": 1.18, "HSE06-D3(BJ)": 1.05, "rev-vdW-DF2": 0.93, "RPBE": 1.5, "ωB97M-V on a cluster": 1.17}, {"member": "NHtBu", "r²SCAN+rVV10": 0.67, "CCSD(T) on a cluster": 0.89, "HSE06-D3(BJ)": 0.76, "rev-vdW-DF2": 0.65, "RPBE": 1.21, "ωB97M-V on a cluster": 0.89}], "agreement": {"margin": 0.03, "all methods but CCSD(T) on a cluster and RPBE and ωB97M-V on a cluster": {"on_each_member's_sign": {"agree": 2, "disagree": 0, "too_close_to_tell": 1}, "on_each_pair's_order": {"agree": 3, "disagree": 0}}, "all methods": {"on_each_member's_sign": {"agree": 2, "disagree": 1}, "on_each_pair's_order": {"agree": 3, "disagree": 0}}, "HSE06-D3(BJ) against r²SCAN+rVV10": {"on_each_member's_sign": {"agree": 3, "disagree": 0}, "on_each_pair's_order": {"agree": 3, "disagree": 0}, "mean_difference": 0.07, "mean_absolute_difference_as_percent_of_the_mean_size": 11.6, "mean_absolute_difference_in_changes_between_members_as_percent_of_their_mean_size": 4.4}, "rev-vdW-DF2 against r²SCAN+rVV10": {"on_each_member's_sign": {"agree": 2, "disagree": 0, "too_close_to_tell": 1}, "on_each_pair's_order": {"agree": 3, "disagree": 0}, "mean_difference": 0.00667, "mean_absolute_difference_as_percent_of_the_mean_size": 12.2, "mean_absolute_difference_in_changes_between_members_as_percent_of_their_mean_size": 17.5}, "CCSD(T) on a cluster against r²SCAN+rVV10": {"on_each_member's_sign": {"agree": 2, "disagree": 1}, "on_each_pair's_order": {"agree": 3, "disagree": 0}, "mean_difference": 0.217, "mean_absolute_difference_as_percent_of_the_mean_size": 35.9, "mean_absolute_difference_in_changes_between_members_as_percent_of_their_mean_size": 7.9}, "RPBE against r²SCAN+rVV10": {"on_each_member's_sign": {"agree": 2, "disagree": 1}, "on_each_pair's_order": {"agree": 3, "disagree": 0}, "mean_difference": 0.597, "mean_absolute_difference_as_percent_of_the_mean_size": 98.9, "mean_absolute_difference_in_changes_between_members_as_percent_of_their_mean_size": 23.7}, "ωB97M-V on a cluster against r²SCAN+rVV10": {"on_each_member's_sign": {"agree": 2, "disagree": 1}, "on_each_pair's_order": {"agree": 3, "disagree": 0}, "mean_difference": 0.187, "mean_absolute_difference_as_percent_of_the_mean_size": 30.9, "mean_absolute_difference_in_changes_between_members_as_percent_of_their_mean_size": 5.3}}}, {"quantity": "the adsorption energy, in eV", "methods_and_checks": ["Plane-wave PAW DFT on slabs in VASP 6.6.1, with no zero-point terms. A learned potential proposed the structures, r²SCAN+rVV10 converged them, and any other method is a single point on those. This sort of step missed our check against measurements. Against 4 measured apparent activation energies, of silanes with silica's OH and of water with Al–CH₃, with zero-point terms added, r²SCAN+rVV10 was off by 0.27 eV on average (31% of their mean size), and too low in 2. On the same structures the error was 0.26 eV (30%) in HSE06-D3(BJ), 0.28 eV (33%) in rev-vdW-DF2, 0.48 eV (56%) in RPBE. Of 5 differences over 0.3 eV between those cases, r²SCAN+rVV10 had the right sign in 3, and was off by 0.45 eV (55%) on average. One reference was measured in supercritical CO₂, and one is our slope through two measured rates. No barrier of a metal precursor, or on a nitride, was checked. As a rough test of energies, one molecule's ligand exchanges in r²SCAN+rVV10 released this share of a whole cycle's measured heat, which includes the film's condensation: 72% for Al₂O₃. These checks, and any counts of repeated searches, are from calculations in our DFT code, another code. On our DFT code's structures for 81 cases, VASP's barriers and energies differed from that code's by a mean 0.016 eV in r²SCAN+rVV10 (1.4% of their mean size), by 0.009 eV or less in HSE06-D3(BJ) and RPBE (under 1%), and by 0.031 eV in rev-vdW-DF2 (3%). In the 38 quickest of 64 cases that were repeated whole, r²SCAN+rVV10's values differed by a median 0.013 eV (1%). But three of those searches ended with another path or site, and had values up to fourfold, or 1.5 eV, apart. RPBE has no dispersion term, so can put a state that dispersion binds, as it does a large adsorbed molecule, far too high. The methods' agreement is therefore also counted without it. A value “on a cluster” is a hybrid's on the slab, corrected to the named method on a cluster that is cut from it, and so isn't independent of that hybrid's."], "members": [{"member": "I", "r²SCAN+rVV10": -0.45, "CCSD(T) on a cluster": -0.39, "HSE06-D3(BJ)": -0.42, "rev-vdW-DF2": -0.4, "RPBE": 0.02, "ωB97M-V on a cluster": -0.4}, {"member": "NEt₂", "r²SCAN+rVV10": -0.47, "CCSD(T) on a cluster": -0.43, "HSE06-D3(BJ)": -0.43, "rev-vdW-DF2": -0.4, "RPBE": 0.14, "ωB97M-V on a cluster": -0.42}, {"member": "NHtBu", "r²SCAN+rVV10": -0.49, "CCSD(T) on a cluster": -0.44, "HSE06-D3(BJ)": -0.44, "rev-vdW-DF2": -0.43, "RPBE": 0.03, "ωB97M-V on a cluster": -0.44}], "agreement": {"margin": 0.03, "all methods but CCSD(T) on a cluster and RPBE and ωB97M-V on a cluster": {"on_each_member's_sign": {"agree": 3, "disagree": 0}, "on_each_pair's_order": {"agree": 0, "disagree": 0, "too_close_to_tell": 3}}, "all methods": {"on_each_member's_sign": {"agree": 0, "disagree": 1, "too_close_to_tell": 2}, "on_each_pair's_order": {"agree": 0, "disagree": 1, "too_close_to_tell": 2}}, "HSE06-D3(BJ) against r²SCAN+rVV10": {"on_each_member's_sign": {"agree": 3, "disagree": 0}, "on_each_pair's_order": {"agree": 0, "disagree": 0, "too_close_to_tell": 3}, "mean_difference": 0.04, "mean_absolute_difference_as_percent_of_the_mean_size": 8.5, "mean_absolute_difference_in_changes_between_members_as_percent_of_their_mean_size": null}, "rev-vdW-DF2 against r²SCAN+rVV10": {"on_each_member's_sign": {"agree": 3, "disagree": 0}, "on_each_pair's_order": {"agree": 0, "disagree": 0, "too_close_to_tell": 3}, "mean_difference": 0.06, "mean_absolute_difference_as_percent_of_the_mean_size": 12.8, "mean_absolute_difference_in_changes_between_members_as_percent_of_their_mean_size": null}, "CCSD(T) on a cluster against r²SCAN+rVV10": {"on_each_member's_sign": {"agree": 3, "disagree": 0}, "on_each_pair's_order": {"agree": 1, "disagree": 0, "too_close_to_tell": 2}, "mean_difference": 0.05, "mean_absolute_difference_as_percent_of_the_mean_size": 10.6, "mean_absolute_difference_in_changes_between_members_as_percent_of_their_mean_size": null}, "RPBE against r²SCAN+rVV10": {"on_each_member's_sign": {"agree": 0, "disagree": 1, "too_close_to_tell": 2}, "on_each_pair's_order": {"agree": 0, "disagree": 0, "too_close_to_tell": 3}, "mean_difference": 0.533, "mean_absolute_difference_as_percent_of_the_mean_size": 113.5, "mean_absolute_difference_in_changes_between_members_as_percent_of_their_mean_size": null}, "ωB97M-V on a cluster against r²SCAN+rVV10": {"on_each_member's_sign": {"agree": 3, "disagree": 0}, "on_each_pair's_order": {"agree": 1, "disagree": 0, "too_close_to_tell": 2}, "mean_difference": 0.05, "mean_absolute_difference_as_percent_of_the_mean_size": 10.6, "mean_absolute_difference_in_changes_between_members_as_percent_of_their_mean_size": null}}}, {"quantity": "the reaction energy, in eV", "methods_and_checks": ["Plane-wave PAW DFT on slabs in VASP 6.6.1, with no zero-point terms. A learned potential proposed the structures, r²SCAN+rVV10 converged them, and any other method is a single point on those. This sort of step missed our check against measurements. Against 4 measured apparent activation energies, of silanes with silica's OH and of water with Al–CH₃, with zero-point terms added, r²SCAN+rVV10 was off by 0.27 eV on average (31% of their mean size), and too low in 2. On the same structures the error was 0.26 eV (30%) in HSE06-D3(BJ), 0.28 eV (33%) in rev-vdW-DF2, 0.48 eV (56%) in RPBE. Of 5 differences over 0.3 eV between those cases, r²SCAN+rVV10 had the right sign in 3, and was off by 0.45 eV (55%) on average. One reference was measured in supercritical CO₂, and one is our slope through two measured rates. No barrier of a metal precursor, or on a nitride, was checked. As a rough test of energies, one molecule's ligand exchanges in r²SCAN+rVV10 released this share of a whole cycle's measured heat, which includes the film's condensation: 72% for Al₂O₃. These checks, and any counts of repeated searches, are from calculations in our DFT code, another code. On our DFT code's structures for 81 cases, VASP's barriers and energies differed from that code's by a mean 0.016 eV in r²SCAN+rVV10 (1.4% of their mean size), by 0.009 eV or less in HSE06-D3(BJ) and RPBE (under 1%), and by 0.031 eV in rev-vdW-DF2 (3%). In the 38 quickest of 64 cases that were repeated whole, r²SCAN+rVV10's values differed by a median 0.013 eV (1%). But three of those searches ended with another path or site, and had values up to fourfold, or 1.5 eV, apart. RPBE has no dispersion term, so can put a state that dispersion binds, as it does a large adsorbed molecule, far too high. The methods' agreement is therefore also counted without it. A value “on a cluster” is a hybrid's on the slab, corrected to the named method on a cluster that is cut from it, and so isn't independent of that hybrid's."], "members": [{"member": "I", "r²SCAN+rVV10": 0.34, "HSE06-D3(BJ)": 0.5, "rev-vdW-DF2": 0.36, "RPBE": 0.56}, {"member": "NEt₂", "r²SCAN+rVV10": -0.04, "CCSD(T) on a cluster": 0.04, "HSE06-D3(BJ)": 0.02, "rev-vdW-DF2": -0.03, "RPBE": -0.32, "ωB97M-V on a cluster": 0.02}, {"member": "NHtBu", "r²SCAN+rVV10": -0.06, "HSE06-D3(BJ)": 0.02, "rev-vdW-DF2": -0.05, "RPBE": -0.26}], "agreement": {"margin": 0.03, "all methods but RPBE and CCSD(T) on a cluster and ωB97M-V on a cluster": {"on_each_member's_sign": {"agree": 1, "disagree": 0, "too_close_to_tell": 2}, "on_each_pair's_order": {"agree": 2, "disagree": 0, "too_close_to_tell": 1}}, "all methods": {"on_each_member's_sign": {"agree": 1, "disagree": 1, "too_close_to_tell": 1}, "on_each_pair's_order": {"agree": 2, "disagree": 0, "too_close_to_tell": 1}}, "HSE06-D3(BJ) against r²SCAN+rVV10": {"on_each_member's_sign": {"agree": 1, "disagree": 0, "too_close_to_tell": 2}, "on_each_pair's_order": {"agree": 2, "disagree": 0, "too_close_to_tell": 1}, "mean_difference": 0.1, "mean_absolute_difference_as_percent_of_the_mean_size": 68.2, "mean_absolute_difference_in_changes_between_members_as_percent_of_their_mean_size": 25.0}, "rev-vdW-DF2 against r²SCAN+rVV10": {"on_each_member's_sign": {"agree": 2, "disagree": 0, "too_close_to_tell": 1}, "on_each_pair's_order": {"agree": 2, "disagree": 0, "too_close_to_tell": 1}, "mean_difference": 0.0133, "mean_absolute_difference_as_percent_of_the_mean_size": 9.1, "mean_absolute_difference_in_changes_between_members_as_percent_of_their_mean_size": 2.5}, "RPBE against r²SCAN+rVV10": {"on_each_member's_sign": {"agree": 3, "disagree": 0}, "on_each_pair's_order": {"agree": 2, "disagree": 0, "too_close_to_tell": 1}, "mean_difference": -0.0867, "mean_absolute_difference_as_percent_of_the_mean_size": 159.1, "mean_absolute_difference_in_changes_between_members_as_percent_of_their_mean_size": 125.0}}}]}